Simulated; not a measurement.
{"formula": "La3Ga5O12", "space_group": "Ia-3d", "property": "electronic permittivity and Born charges", "method": {"name": "HSE06 perturbation theory, with the ions held, on the structure from r²SCAN", "program": "dft", "known_error": "In our tests of HSE06 on 19 crystals without moments, the electronic permittivity was typically 2% from the measured one, and at worst 35% too low."}, "notes": ["The indices and the reflectance, at normal incidence, hold well below the gap and above the vibrations, and the polarisability is by Clausius and Mossotti's relation.", "Tensors have x along a and y in the plane of a and b, and a Born tensor is that of the atom at its site's listed position, with a row for each direction of the field. An element's sites are numbered in the structure's order.", "The structure's stability wasn't tested in HSE06.", "The remaining notes are on the crystal's structure and ground state.", "The gap in r²SCAN is typically 20 to 30% too narrow, by our tests."], "structure": {"cell": {"a": 12.662}, "sites": [["La", "24c", 0.125, 0, 0.25], ["Ga", "16a", 0, 0, 0], ["Ga", "24d", 0.375, 0, 0.25], ["O", "96h", 0.0314, 0.0497, 0.6478]], "relaxed_in": "r²SCAN", "starting_structure": "a calculated one from the Materials Project"}, "values": {"electronic_permittivity": 3.77, "refractive_index": 1.94, "principal_refractive_indices": [1.943, 1.943, 1.943], "birefringence": 0.0, "reflectance_below_the_gap": 0.103, "electronic_polarisability_Å3_per_formula_unit": 29.1, "electronic_permittivity_tensor": [[3.77, 0, 0], [0, 3.77, 0], [0, 0, 3.77]], "born_charges_e": [{"site": "La", "mean": 3.98, "tensor": [[4.22, 0, 0], [0, 3.86, -0.07], [0, -0.07, 3.86]]}, {"site": "Ga1", "mean": 3.43, "tensor": [[3.43, -0.03, 0.23], [0.23, 3.43, -0.03], [-0.03, 0.23, 3.43]]}, {"site": "Ga2", "mean": 2.84, "tensor": [[3.28, 0, 0], [0, 2.62, -0.03], [0, 0.03, 2.62]]}, {"site": "O", "mean": -2.28, "tensor": [[-2.26, 0.03, -0.09], [0.09, -2.08, 0.21], [-0.15, 0.18, -2.49]]}]}, "ground_state": {"method": "r²SCAN", "program": "dft", "energy_above_hull_meV_per_atom": 0, "magnetic_order": "none"}, "run_times": {"this_property": ["HSE06 single point (80 atoms, 2×2×2 k-mesh): 14 min on 16 vCPUs (AMD EPYC).", "HSE06 DFPT permittivity and Born charges with their ground state (80 atoms, 2×2×2 k-mesh): 94 min on 16 vCPUs (Intel Xeon).", "Together these used 29 vCPU-hours."]}}